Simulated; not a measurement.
{"formula": "Ba3TiSn2O9", "space_group": "P-3m1", "property": "dielectric response", "method": {"name": "r²SCAN perturbation theory, at 0 K", "program": "dft", "known_error": "In our tests against measurements, in r²SCAN, electronic permittivities under 5, in transition metals' compounds, were typically 10% off (4 crystals), and static ones from 20 to 40 were 16% off (20, mostly measured at room temperature)."}, "notes": ["The indices and the reflectance, at normal incidence, hold well below the gap and above the vibrations, and the polarisability is by Clausius and Mossotti's relation. A single permittivity is a mean over directions, and the single index and the reflectance follow from the mean electronic permittivity. The principal indices are listed lowest first, and the birefringence is their spread.", "Tensors have x along a and y in the plane of a and b, and a Born tensor is that of the atom at its site's listed position, with a row for each direction of the field. An element's sites are numbered in the structure's order.", "The listed frequencies are harmonic, at Γ and transverse, with each degenerate set given once. Stability away from Γ wasn't calculated.", "The values leave out spin–orbit coupling.", "The remaining notes are on the crystal's structure and ground state.", "In a wide-gap oxide of Ti, V, Nb, Ta, Mo or W, the gap in r²SCAN is typically 0 to 15% below the measured edge of absorption, by our tests."], "caution": "Some of these results are doubtful; see the notes after them.", "structure": {"cell": {"a": 5.777, "c": 7.077}, "sites": [["Ba", "1a", 0, 0, 0], ["Ba", "2d", "1/3", "2/3", 0.3347], ["Ti", "1b", 0, 0, 0.5], ["Sn", "2d", "1/3", "2/3", 0.829], ["O", "3e", 0.5, 0, 0], ["O", "6i", 0.1626, 0.8374, 0.6613]], "relaxed_in": "r²SCAN", "starting_structure": "a calculated one from the Alexandria database"}, "values": {"static_permittivity": 29.0, "electronic_permittivity": 4.68, "ionic_permittivity": 24.3, "refractive_index": 2.16, "principal_refractive_indices": [2.157, 2.166, 2.166], "birefringence": 0.009, "reflectance_below_the_gap": 0.135, "electronic_polarisability_Å3_per_formula_unit": 26.9, "static_permittivity_tensor": [[31.2, 0, 0], [0, 31.2, 0], [0, 0, 24.7]], "electronic_permittivity_tensor": [[4.69, 0, 0], [0, 4.69, 0], [0, 0, 4.65]], "born_charges_e": [{"site": "Ba1", "mean": 2.78, "tensor": [[2.62, 0, 0], [0, 2.62, 0], [0, 0, 3.08]]}, {"site": "Ba2", "mean": 2.74, "tensor": [[2.82, 0, 0], [0, 2.82, 0], [0, 0, 2.58]]}, {"site": "Ti", "mean": 5.98, "tensor": [[6.14, 0, 0], [0, 6.14, 0], [0, 0, 5.67]]}, {"site": "Sn", "mean": 4.83, "tensor": [[4.79, 0, 0], [0, 4.79, 0], [0, 0, 4.91]]}, {"site": "O1", "mean": -2.46, "tensor": [[-2.06, 0, 0], [0, -2.74, -0.5], [0, -0.68, -2.58]]}, {"site": "O2", "mean": -2.75, "tensor": [[-3.21, 0.72, -1.0], [0.72, -2.38, 0.57], [-0.9, 0.52, -2.67]]}], "infrared_active_frequencies_cm-1": [99, 110, 144, 145, 173, 231, 254, 261, 302, 305, 346, 417, 456, 551, 590, 749], "permittivity_that_each_adds": [0.93, 1.61, 2.88, 1.12, 0.85, 11.4, 3.79, 0.11, 0.3, 0.17, 0.05, 0.11, 0.05, 0.42, 0.56, 0.0], "other_optical_frequencies_cm-1": [112, 113, 165, 179, 183, 251, 262, 265, 381, 419, 485, 743], "highest_polar_longitudinal_frequency_cm-1": 752}, "ground_state": {"method": "r²SCAN", "program": "dft", "energy_above_hull_meV_per_atom": 0, "magnetic_order": "none"}, "notes_on_the_results": {"notes": ["The k-mesh may be coarse for the vibrations. It wasn't refined further, since a small error in their forces would change the static permittivity by under 4%.", "Of the 24.3 that the ions add to the mean permittivity, 11.4 comes from the vibration at 231 cm⁻¹ (kinetic energy 70% O and 22% Sn), 3.79 from that at 254 cm⁻¹ (68% O and 32% Sn) and 2.88 from that at 144 cm⁻¹ (52% Ba, 27% Sn and 17% O). The lowest vibration that adds 0.1 or more is at 99 cm⁻¹ (93% Ba), and adds 0.93. The polar vibrations' mean frequency, weighted by what each adds and taken over inverse squares, is 182 cm⁻¹.", "The lowest optical vibration's kinetic energy is 93% Ba, and the highest one's 97% O.", "The structure's symmetry forbids piezoelectricity."]}, "run_times": {"this_property": ["r²SCAN DFPT Γ-point phonons, permittivity and Born charges with their ground state (15 atoms, 4×4×4 k-mesh, further k-points of its own for the field's response): 30 s on 16 vCPUs (AMD EPYC)."]}}